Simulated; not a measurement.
{"formula": "Ag7Hf6F31", "space_group": "R-3", "property": "relaxed structure and formation energy", "method": {"name": "r²SCAN", "program": "dft", "known_error": "On oxides and halides in our tests, it missed measured formation enthalpies by 0.07 eV per atom and volumes by 1% on average. Its competing phases and elements may have used one too. Put on one zero, their energies agreed within 0.13 meV per atom in nine of ten, but about one magnetic run in fifty ended in another state."}, "notes": ["A learned potential took the relaxation's first steps, and DFT finished it. No distortion of lower symmetry was looked for, except any that an order of spins or orbitals brings, so the crystal may be unstable against one.", "The values with spin–orbit coupling rest on a further run, with no atom moved. All the others leave it out.", "The hull is built from a list of measured and predicted phases of these elements, in the same method. Most of those were relaxed by a learned potential and then loosely by DFT, which in a few left the potential's cell as it was.", "In our tests the cohesive energies of 22 transition metals missed by 0.4 eV per atom on average, and a compound carries its elements' errors in proportion.", "A label such as Ag1 counts that element's sites, in the structure's order.", "The formation energy is relative to fcc Ag, hcp Hf and F₂ molecules.", "Our list of phases has no other structure of this formula, so none was compared.", "r²SCAN puts Cu's and Ag's filled d levels too high, so such a compound's gap is typically 1 to 2 eV too narrow, and can close."], "values": {"formation_energy_eV_per_atom": -3.18, "energy_above_hull_meV_per_atom": 0, "cohesive_energy_eV_per_atom": 5.12, "band_gap_eV": 3.24, "gap_is_direct": false, "least_direct_gap_eV": 3.26, "density_g_per_cm3": 7.38, "volume_Å3_per_atom": 12.35, "magnetic_order": "none", "formation_energy_with_spin_orbit_eV_per_atom": -3.174, "band_gap_with_spin_orbit_eV": 3.15, "least_direct_gap_with_spin_orbit_eV": 3.15, "dimensions_of_bonding": 3, "is_polar": false, "nearest_neighbours_Å": {"Hf–F": 2.05, "Ag–F": 2.44, "F–F": 2.61}, "neighbours": {"Ag1": "6 F at 2.49 Å [AgF₆ octahedron, angles 80 to 100°]", "Ag2": "7 F at 2.44 to 2.64 Å [1 more F at 2.95 Å]", "Hf": "9 F (8 at 2.05 to 2.18 and 1 at 2.86 Å)", "F1": "12 F (6 at 2.61 and 6 at 2.65 Å) and 6 Hf at 2.86 Å", "F2": "2 Hf at 2.16 and 2.18 Å (115° apart) and 2 Ag at 2.60 and 2.64 Å", "F3 and F5": "2 Hf at 2.10 to 2.13 Å (145 to 148° apart)", "F4 and F6": "1 Hf at 2.05 to 2.06 Å and 3 Ag at 2.44 to 2.50 Å"}, "shortest_distances_of_other_pairs_Å": {"Hf–Hf": 3.66, "Ag–Ag": 3.66, "Ag–Hf": 3.8}, "lowest_mixture_of_other_formulas": [{"formula": "Ag2HfF6", "space_group": "C2/c", "share_of_atoms": 0.716, "formation_energy_eV_per_atom": -2.814, "structure_is_by_analogy": true}, {"formula": "HfF4", "space_group": "P4_2/m", "share_of_atoms": 0.284, "formation_energy_eV_per_atom": -4.076, "structure_is_by_analogy": true}], "energy_above_that_mixture_meV_per_atom": -7}, "structure": {"cell": {"a": 13.888, "c": 9.76}, "sites": [["Ag", "3a", 0, 0, 0], ["Ag", "18f", 0.0299, 0.4462, 0.656], ["Hf", "18f", 0.0545, 0.8664, 0.3303], ["F", "3b", 0, 0, 0.5], ["F", "18f", 0.0229, 0.448, 0.9266], ["F", "18f", 0.0364, 0.9113, 0.7151], ["F", "18f", 0.0417, 0.4289, 0.4022], ["F", "18f", 0.0475, 0.2099, 0.4976], ["F", "18f", 0.0547, 0.876, 0.1197]], "relaxed_in": "r²SCAN", "before_relaxation": {"source": "a calculated one from the Materials Cloud three-dimensional crystals database, as copied in the data set Massive Atomic Diversity", "space_group": "R-3", "cell": {"a": 13.806, "c": 9.733}, "sites": [["Ag", "3a", 0, 0, 0], ["Ag", "18f", 0.0314, 0.4467, 0.6557], ["Hf", "18f", 0.0544, 0.8666, 0.331], ["F", "3b", 0, 0, 0.5], ["F", "18f", 0.023, 0.4477, 0.9271], ["F", "18f", 0.0363, 0.9114, 0.7144], ["F", "18f", 0.0415, 0.4296, 0.402], ["F", "18f", 0.0476, 0.2099, 0.4977], ["F", "18f", 0.0548, 0.8765, 0.1203]]}}, "notes_on_the_results": {"notes": ["Through its 6 F, Ag1 shares edges with 6 Ag, and corners with 6 Hf. Through its 7 F, Ag2 shares edges with 6 Ag and 3 Hf, and corners with 3 Hf. Through its 9 F, Hf shares edges with 3 Ag and 5 Hf, and corners with 4 Ag and 1 Hf.", "The HfF₄ in the mixture lies 6 meV per atom below a measured form, which is in space group C2/c (COD 1539700).", "The relaxed crystal is itself among the listed phases, one built by analogy with a form of Ag₇Zr₆F₃₁.", "No moments survive from a start with parallel spins.", "The band gap is indirect, from the zone-boundary point k = (0.5, 0, 0.5) to Γ. The least direct gap lies at Γ. Here k is in the reciprocal axes of the conventional cell."]}, "run_times": {"relaxation_and_ground_state": ["The learned potential PET-MAD, first guess at the structure, which DFT may not use (44 atoms): 13 s on 4 vCPUs (AMD EPYC).", "r²SCAN single point, 2 runs (44 atoms, 3×3×3 k-mesh): 28 s (spin-polarised) and 29 s on 4 vCPUs.", "r²SCAN relaxation (44 atoms, 3×3×3 k-mesh, 6 steps): 26 s on 4 vCPUs (AMD EPYC 9R45).", "r²SCAN relaxation (44 atoms, 100 k-points, 2 steps): 15 s on 16 vCPUs (AMD EPYC).", "r²SCAN single point with band energies, 2 runs (44 atoms, 3×3×3 k-mesh): 18 s (bands at 31 k-points) and 40 s (bands at 48 k-points) on 16 vCPUs (AMD EPYC).", "r²SCAN+SOC single point with band energies (44 atoms, 3×3×3 k-mesh, bands at 9 k-points): 58 s on 16 vCPUs (AMD EPYC).", "Together these used 41 vCPU-minutes."]}}